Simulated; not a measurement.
{"material": "amorphous As₁₄Se₅₉Te₂₇", "nominal_atomic_percent": {"As": 14.0, "Se": 59.0, "Te": 27.0}, "how_its_cells_were_made": "A learned potential (a NEP) cooled 6 melts of about 100 atoms (starting temperature 1200 K) at 0.7 K/ps, under 0.3 GPa, and another, PET-MAD, annealed them. VASP, in r²SCAN+rVV10 without spin, then relaxed each glass's atoms and volume at 0 K. The melts were cooled under a load, which was chosen to bring six trial glasses near their measured densities. So fast a quench leaves more disorder than a real glass has, and the composition may really crystallise or unmix.", "cell": "Number 4 of 6. One cell's values scatter about the glass's.", "atoms_in_the_cell": {"As": 14, "Se": 59, "Te": 27}, "structure": {"method": "A learned potential's quench, last relaxed in r²SCAN+rVV10 by our DFT code.", "cubic_cell_side_angstrom": 14.698, "positions_angstrom": {"As": [[9.69, 7.92, 9.68], [12.06, 7.37, 6.79], [11.8, 10.7, 1.13], [4.17, 11.78, 11.56], [7.67, 13.36, 7.55], [12.22, 13.62, 10.4], [7.02, 12.82, 1.29], [14.49, 6.41, 2.22], [13.93, 3.1, 4.0], [5.96, 1.74, 10.31], [10.08, 8.62, 3.54], [5.79, 14.44, 13.17], [8.06, 11.56, 11.63], [7.17, 10.23, 3.74]], "Se": [[11.64, 11.35, 11.04], [12.02, 1.92, 3.09], [2.91, 8.33, 6.35], [12.34, 9.3, 3.06], [9.05, 11.39, 7.84], [6.13, 12.68, 5.83], [2.56, 9.09, 2.96], [8.6, 2.09, 7.71], [7.31, 7.47, 14.27], [9.36, 12.64, 13.31], [1.65, 8.43, 0.86], [0.24, 1.51, 11.53], [2.68, 13.9, 4.91], [9.88, 6.6, 7.58], [0.95, 4.58, 12.71], [6.1, 11.37, 13.07], [13.23, 5.7, 0.27], [6.15, 2.16, 12.7], [12.7, 0.24, 14.15], [8.23, 0.03, 13.08], [10.43, 1.95, 4.89], [5.27, 14.42, 0.83], [2.56, 11.46, 13.33], [8.28, 13.85, 3.1], [12.14, 12.7, 2.43], [13.29, 2.77, 6.3], [12.53, 9.06, 8.37], [3.86, 4.98, 5.9], [13.76, 9.25, 13.16], [4.48, 6.25, 11.88], [13.42, 5.7, 7.96], [2.74, 7.15, 10.48], [8.87, 4.05, 14.62], [0.58, 14.62, 4.18], [6.23, 12.89, 9.47], [7.5, 6.85, 9.9], [11.64, 14.0, 6.5], [11.98, 4.89, 11.24], [11.06, 14.2, 0.98], [9.88, 6.5, 2.36], [5.71, 4.01, 9.6], [13.94, 10.98, 0.06], [12.96, 12.81, 8.08], [5.5, 11.34, 2.41], [10.1, 14.45, 9.98], [3.66, 1.0, 10.3], [8.84, 10.0, 1.98], [4.23, 9.83, 10.26], [6.9, 7.61, 6.22], [1.42, 4.73, 1.5], [6.54, 14.62, 4.54], [10.58, 6.7, 11.69], [13.83, 10.4, 11.14], [13.27, 5.42, 4.04], [0.79, 2.9, 7.14], [13.25, 2.07, 10.01], [3.52, 5.87, 1.71], [2.55, 0.89, 13.63], [8.95, 9.42, 12.24]], "Te": [[0.8, 13.67, 11.17], [6.5, 5.09, 14.35], [1.6, 0.5, 1.56], [2.01, 10.46, 7.63], [3.01, 3.14, 4.18], [0.92, 13.5, 8.47], [14.67, 10.39, 5.76], [6.45, 3.45, 7.21], [10.85, 2.26, 11.19], [6.43, 8.24, 11.81], [10.35, 11.95, 5.74], [3.16, 3.33, 13.14], [8.41, 3.26, 3.92], [14.13, 1.95, 0.72], [1.3, 11.26, 3.5], [10.09, 3.77, 8.99], [1.39, 5.47, 6.83], [3.18, 8.96, 13.66], [8.32, 2.07, 1.43], [14.18, 7.44, 9.75], [11.11, 7.1, 0.24], [6.15, 7.8, 3.83], [5.05, 3.85, 2.26], [4.01, 1.25, 5.98], [1.37, 4.97, 10.17], [4.76, 7.35, 7.75], [4.11, 14.0, 8.45]]}}, "density": {"method": "The volume that VASP's r²SCAN+rVV10 gave after the learned potential's quench.", "known_error": "It was about 4% under the measured density in 32 chalcogenide glasses and films.", "g_per_cm3": 4.79}, "thermal_conductivity": {"method": "Calculated by the harmonic theory of Allen and Feldman, in r²SCAN+rVV10 without spin, by our plane-wave PAW DFT code. That relaxed the cell's atoms again at its volume, to 0.003 eV/Å, and found its force constants by perturbation theory, at 300 eV and Γ. They were interpolated to 4×4×4 wavevectors, with the long-ranged forces of the Born charges. A mode's diffusivity sums its couplings to the others by the heat flux, and we gave that sum's delta function a Gaussian's standard deviation of 0.32 meV, which is four spacings of the lower half of the modes. The modes have Bose–Einstein statistics, and the structure is frozen at every temperature. Anharmonicity, the long free paths of sound waves, any electrons' heat and a film's interfaces are left out.", "known_error": "It usually reads low, and it failed its check on changes. For about 35 chalcogenide glasses and films at room temperature, it gave a median of about 0.75 of the measured value, and 0.6 to 1.15 for eight in ten. Most bulk selenides read about 0.7, as did Ge₂Sb₂Te₅, the best-measured film, while one laboratory's films and two Te-rich glasses mostly read high. It followed the changes among bulk Ge–Ga–Se glasses, but among like tellurides it did worse than assuming none. Other temperatures are unchecked, and many such glasses soften or crystallise below 600 K.", "cautions": ["Some of these results are doubtful; see the notes after them."], "at_300_k_w_per_m_k": 0.137, "along_x_y_and_z_at_300_k_w_per_m_k": [0.146, 0.137, 0.127], "by_temperature_w_per_m_k": {"100 K": 0.128, "150 K": 0.133, "200 K": 0.135, "250 K": 0.136, "300 K": 0.137, "400 K": 0.137, "500 K": 0.137, "600 K": 0.138}, "notes_on_the_results": {"cautions": ["In this cell, some interpolated modes away from Γ are imaginary, and are left out."]}}, "dielectric_response": {"method": "Perturbation theory in r²SCAN+rVV10 by our DFT code, on one shifted k-point, with the ions' part from the harmonic modes at Γ. One soft mode can dominate that part in a cell.", "known_error": "These weren't checked against measurements, and defect levels in a quenched cell's gap can inflate them. In 99 chalcogenide cells the electronic constant was a median 6% above that of a method in VASP, and the static one 9%. In this cell, the program warned that the k-points may be too few for this response.", "electronic_dielectric_constant": 11.3, "static_dielectric_constant": 20.0, "mean_born_charges_e": {"As": 1.82, "Se": -0.89, "Te": 1.0}}, "run_times": ["r²SCAN+rVV10 relaxation, perturbation theory with a field and Allen–Feldman sums in our DFT code (100 atoms): 1,366 s on 16 vCPUs (AMD EPYC)."]}